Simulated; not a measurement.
{"material": "amorphous As₂₉Te₅₆Se₁₅", "family": "infrared chalcogenide glasses", "design": {"base": "Te", "second": "As", "second_percent": 29, "third": "Se", "third_percent": 15, "fourth": null, "fourth_percent": 0}, "nominal_atomic_percent": {"As": 29.0, "Se": 15.0, "Te": 56.0}, "method": "One cell of this glass, which learned potentials quenched from the melt and DFT then relaxed. One cell's values scatter about the glass's. The melts were cooled under a load, which was chosen to bring six trial glasses near their measured densities. So fast a quench leaves more disorder than a real glass has, and the composition may really crystallise or unmix. VASP then calculated the cells in r²SCAN+rVV10 at one k-point, without spin. A learned potential proposes how the ions follow a strain or a field, and directions in which it slides are pinned. That can leave one cell's modulus a fifth too high. The moduli are Voigt's averages, an upper bound. Neighbours are counted within 0.4 Å of the sum of their covalent radii but not across four-membered rings, and their means are over the atoms. The mean bond length averages each kind of bond's median. The formation energy is from the elements' crystals and molecules, with no correction. The electrons' responses are plain r²SCAN's. The spectrum is of independent electrons on a finer mesh, with the empty bands raised by HSE06's shift. Tauc's line is fitted where α is 100,000 to 400,000 per cm. The index is at 1550 nm, from that spectrum alone. The index leaves out the defects' absorption, below the Tauc gap or under 0.25 eV in r²SCAN. A nearly gapless cell's index can be a fifth from the others'.", "check_against_measurements": {"summary": "Against measurements on chalcogenide films and glasses, this method's mean error, and its root-mean-square error in a change, were: density 3% low and 4% (32 cases, and 1 with no value); Young's modulus 14% low and 20% (32 cases); index 7% high and 11% (18 cases); dielectric constant κ 4% high and 24% (8 cases, and 2 with no value); Tauc gap 22% low and 29% (27 cases). Over amorphous materials of all sorts, they were 1% high and 2% for 50 bond lengths, and 1% high and 13% for 53 coordination numbers. Between like materials the Tauc gap did no better than predicting no change. There were too few cases to judge dielectric constant κ. No formation energy or thermal conductivity was compared.", "properties": {"density": {"bar": "met", "least_change_taken_as_resolved": "10%"}, "Young's modulus": {"bar": "missed, with an error in a change of 20%, against a bar of 13% and 44% for predicting no change", "least_change_taken_as_resolved": "22%"}, "refractive index": {"bar": "missed, with an error in a change of 11%, against a bar of 3.5% and 22% for predicting no change", "least_change_taken_as_resolved": "13%"}, "mean bond length": {"bar": "missed, with an error in a change of 2.7% among films, against a bar of 2% and 22% for predicting no change", "least_change_taken_as_resolved": "4%"}, "mean coordination number": {"bar": "missed, with an error in a change of 13% (15% among films), against a bar of 10% and 69% for predicting no change", "least_change_taken_as_resolved": "17%"}}, "failed": {"Tauc gap, between like materials": "an error in a change of 29%, against a bar of 9% and 24% for predicting no change"}}, "atoms_in_the_cell": {"As": 30, "Se": 15, "Te": 57}, "density_g_per_cm3": 5.307, "youngs_modulus_gpa": 19.044, "mean_coordination": 2.314, "mean_bond_length_angstrom": 2.64, "formation_energy_ev_per_atom": 0.09, "refractive_index": 4.398, "tauc_gap_ev": 0.685, "bulk_modulus_gpa": 15.243, "shear_modulus_gpa": 7.371, "electronic_dielectric_constant": 16.702, "hse06_gap_between_levels_at_gamma_ev": 0.647, "failures": [], "structure_from_the_learned_potential": {"cubic_cell_side_angstrom": 14.872, "positions_angstrom": {"As": [[1.992, 8.356, 9.097], [8.017, 13.543, 8.512], [12.724, 6.671, 11.467], [9.991, 5.367, 7.003], [4.326, 5.153, 12.597], [7.368, 9.403, 12.512], [7.034, 7.55, 2.328], [5.268, 7.676, 0.562], [4.821, 4.456, 1.512], [10.817, 9.778, 4.399], [13.209, 6.341, 9.018], [10.992, 13.134, 5.852], [12.599, 14.184, 3.307], [7.11, 6.179, 10.832], [12.392, 8.286, 5.614], [8.062, 2.853, 8.868], [2.223, 2.815, 6.125], [12.169, 0.089, 0.97], [7.411, 12.961, 1.39], [10.95, 3.81, 14.27], [10.834, 3.169, 10.969], [2.693, 11.358, 6.94], [1.098, 9.835, 14.098], [0.523, 5.124, 13.049], [1.501, 2.86, 12.93], [14.085, 10.336, 11.08], [5.236, 11.248, 6.817], [10.957, 11.665, 1.175], [0.121, 0.135, 3.296], [4.267, 1.817, 8.677]], "Se": [[12.957, 11.92, 2.532], [4.741, 6.6, 10.705], [6.162, 2.166, 10.128], [12.263, 5.69, 0.141], [10.166, 7.633, 7.621], [0.812, 8.729, 11.898], [2.508, 6.389, 13.629], [5.501, 6.684, 3.972], [3.119, 3.491, 11.334], [12.546, 2.849, 12.753], [5.063, 10.065, 0.199], [2.345, 10.777, 9.263], [11.96, 3.435, 8.996], [2.629, 13.758, 7.188], [9.489, 12.958, 2.651]], "Te": [[2.788, 7.937, 6.583], [1.629, 11.568, 2.337], [14.303, 11.834, 5.867], [5.25, 2.74, 3.493], [12.054, 11.361, 7.497], [14.81, 3.79, 7.056], [4.153, 10.599, 3.417], [7.992, 8.564, 10.115], [9.558, 11.677, 9.609], [5.384, 0.396, 6.745], [5.953, 12.011, 9.235], [7.366, 5.31, 8.16], [10.278, 5.724, 11.534], [0.665, 5.182, 9.423], [14.332, 8.733, 8.478], [3.925, 0.146, 2.086], [11.842, 13.081, 10.359], [3.368, 7.828, 3.06], [9.014, 11.272, 13.22], [14.723, 8.993, 4.482], [8.403, 12.805, 6.022], [14.82, 7.217, 2.281], [11.418, 2.005, 5.022], [7.883, 1.918, 2.835], [10.544, 9.095, 1.889], [8.584, 0.448, 11.694], [14.779, 0.376, 0.688], [0.288, 1.438, 9.501], [8.33, 5.002, 4.87], [7.16, 9.988, 3.28], [14.284, 11.731, 13.497], [3.981, 4.179, 7.486], [7.541, 0.561, 0.449], [10.822, 14.173, 12.77], [4.901, 10.327, 12.52], [14.212, 2.612, 4.093], [11.767, 9.097, 11.566], [14.53, 4.426, 0.56], [10.226, 5.685, 2.933], [5.753, 13.468, 3.497], [4.465, 0.174, 12.971], [13.806, 8.914, 0.376], [12.245, 5.753, 4.859], [2.651, 2.831, 0.472], [14.867, 14.464, 7.238], [3.188, 13.675, 10.957], [2.106, 3.993, 3.8], [7.78, 1.834, 6.466], [6.792, 13.261, 12.623], [5.322, 8.668, 7.374], [7.428, 6.958, 13.867], [11.224, 2.391, 1.686], [7.172, 4.351, 0.396], [8.623, 8.829, 5.513], [11.686, 0.423, 7.293], [2.989, 13.04, 0.323], [0.539, 14.313, 11.416]]}}, "structure_relaxed_by_dft": {"cubic_cell_side_angstrom": 14.962, "positions_angstrom": {"As": [[1.991, 8.502, 9.093], [8.468, 13.584, 8.574], [12.739, 6.563, 11.344], [10.012, 5.876, 7.279], [4.26, 5.164, 12.838], [7.553, 9.55, 12.918], [6.609, 7.567, 2.602], [5.179, 7.688, 0.548], [4.804, 4.35, 1.407], [10.876, 9.899, 4.244], [13.299, 6.275, 8.901], [11.244, 13.176, 5.854], [12.444, 14.236, 3.167], [7.031, 6.276, 11.139], [12.387, 8.455, 5.701], [8.161, 3.171, 9.013], [2.318, 3.056, 6.012], [12.255, 0.011, 0.757], [7.379, 12.918, 1.441], [11.002, 3.625, 14.076], [11.04, 3.07, 10.869], [2.9, 11.476, 7.09], [1.001, 9.903, 14.166], [0.493, 5.185, 13.145], [1.436, 2.872, 13.059], [14.05, 10.252, 11.166], [5.469, 11.269, 7.078], [10.864, 11.689, 1.15], [14.88, 14.934, 3.324], [4.464, 2.077, 8.366]], "Se": [[12.86, 11.913, 2.594], [4.667, 6.698, 11.017], [6.208, 2.285, 10.025], [12.041, 5.657, 14.924], [10.42, 8.013, 7.944], [0.71, 8.683, 11.986], [2.453, 6.334, 13.98], [5.019, 6.62, 4.139], [3.091, 3.551, 11.493], [12.815, 2.96, 12.607], [5.027, 10.098, 0.282], [2.308, 10.913, 9.356], [12.028, 3.315, 8.812], [2.889, 13.873, 7.342], [9.431, 12.863, 2.737]], "Te": [[3.007, 8.102, 6.672], [1.534, 11.703, 1.857], [14.749, 11.628, 5.864], [5.216, 2.729, 3.423], [12.366, 11.329, 7.396], [14.918, 3.65, 7.05], [3.276, 10.122, 3.299], [8.052, 8.619, 10.519], [9.929, 11.601, 9.55], [5.858, 0.719, 6.596], [6.234, 12.336, 9.341], [7.228, 5.565, 8.432], [10.292, 5.588, 11.372], [0.635, 5.096, 9.392], [14.339, 8.713, 8.565], [4.003, 0.02, 2.008], [12.192, 13.092, 10.205], [2.709, 7.176, 3.028], [9.36, 11.413, 13.202], [14.802, 8.901, 4.653], [8.633, 12.918, 6.028], [14.563, 7.161, 2.235], [11.409, 1.932, 5.216], [7.853, 1.868, 2.852], [10.382, 9.124, 1.799], [9.001, 0.58, 11.762], [14.892, 0.276, 0.689], [0.169, 1.067, 9.571], [8.207, 6.208, 5.218], [6.594, 10.012, 3.662], [14.155, 11.713, 13.558], [4.138, 4.465, 7.291], [7.647, 0.397, 0.471], [11.321, 14.343, 12.578], [5.086, 10.439, 12.7], [14.007, 2.368, 4.223], [11.748, 8.975, 11.564], [14.326, 4.595, 0.526], [10.132, 5.668, 3.27], [5.717, 13.351, 3.472], [4.848, 0.301, 13.084], [13.761, 9.079, 0.37], [12.206, 5.843, 5.083], [2.7, 2.682, 0.407], [0.311, 14.483, 7.172], [3.622, 14.242, 10.817], [2.16, 4.073, 3.622], [8.069, 2.364, 6.458], [7.172, 13.509, 12.793], [5.362, 8.777, 7.972], [7.437, 6.875, 14.245], [11.494, 2.405, 1.428], [7.356, 4.318, 0.671], [8.607, 9.252, 5.519], [11.784, 0.297, 7.443], [3.262, 13.099, 0.058], [0.938, 14.268, 11.526]]}}, "run_times": ["melt and quench on a learned NEP in LAMMPS, and an anneal on PET-MAD-S 1.6, 6 runs (98 to 102 atoms): 650 to 714 s each on 4 vCPUs (Intel Xeon).", "r²SCAN+rVV10 relaxation in VASP, 6 runs (98 to 102 atoms): 644 to 2,000 s each on 16 vCPUs (AMD EPYC, Intel Xeon).", "r²SCAN response to a field in VASP, with no result, 2 runs: 68 to 91 s each on 16 vCPUs (AMD EPYC, Intel Xeon).", "r²SCAN+rVV10 elastic constants in VASP, 6 runs (98 to 102 atoms): 696 to 1,635 s each on 16 vCPUs (AMD EPYC, Intel Xeon).", "HSE06 levels in VASP, 4 runs (98 to 102 atoms): 126 to 335 s each on 16 vCPUs (AMD EPYC, Intel Xeon).", "r²SCAN optical spectrum in VASP, 4 runs (98 to 102 atoms): 412 to 1,110 s each on 16 vCPUs (AMD EPYC, Intel Xeon).", "r²SCAN response to a field in VASP, 2 runs (98 to 102 atoms): 4,393 to 6,372 s each on 16 vCPUs (AMD EPYC).", "r²SCAN+rVV10 force constants in VASP, 2 runs (98 to 102 atoms): 726 to 927 s each on 16 vCPUs (AMD EPYC)."]}